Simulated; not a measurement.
{"formula": "Cu2BeSnS4", "space_group": "I-42m", "property": "point defect", "of": {"defect": "Cu vacancy"}, "method": {"name": "r²SCAN supercell at one k-point, searched from several starting structures in PBEsol, corrected for its size, and set against HSE06's band edges", "program": "VASP 6.6.1, with our DFT code for the band edges and the permittivity, and pydefect 0.10.1 for the correction"}, "notes": ["The remaining notes are on the crystal's structure and ground state.", "r²SCAN puts Cu's and Ag's filled d levels too high, so such a compound's gap is typically 0.6 to 1.1 eV too narrow, and can close."], "caution": "Some of these results are doubtful; see the notes after them.", "values": {"host_band_gap_eV": 1.16, "stable_charges": [0, -1], "transition_levels": [{"charges": "0/-1", "above_valence_band_eV": 0.08, "below_conduction_band_eV": 1.07, "kind": "shallow acceptor"}], "formation_energy_with_fermi_level_at_valence_band_top_eV": {"0": 0.98, "-1": 1.06}, "formation_energy_with_fermi_level_in_mid_gap_eV": 0.48, "growth_for_these_energies": {"favours_the_defect": "most", "chemical_potentials_from_elements_at_0_K_eV": {"Cu": -0.33}, "in_equilibrium_with": ["the phases into which the crystal would decompose, in its place", "solid SnS from the Materials Project", "solid Cu₃SnS₄ from Alexandria", "solid Sn₂S₃ from the Materials Project"]}, "opposite_growth": {"chemical_potentials_from_elements_at_0_K_eV": {"Cu": 0.0}, "in_equilibrium_with": ["the phases into which the crystal would decompose, in its place", "elemental Cu"], "adds_to_formation_energy_eV": 0.33}}, "structure": {"cell": {"a": 5.23, "c": 10.712}, "sites": [["Cu", "4d", 0, 0.5, 0.25], ["Be", "2a", 0, 0, 0], ["Sn", "2b", 0, 0, 0.5], ["S", "8i", 0.2243, 0.2243, 0.1255]], "relaxed_in": "r²SCAN", "starting_structure": "a calculated one, made by putting other elements into a structure from the Materials Project or the Crystallography Open Database and relaxing it with the learned potential PET-OMat"}, "ground_state": {"method": "r²SCAN", "program": "our DFT code", "energy_above_hull_meV_per_atom": 26, "magnetic_order": "none"}, "notes_on_the_results": {"notes": ["Charges from +1 to −1 were calculated, in a supercell of 48 atoms whose images lie 9.9 Å apart. There, at one mean-value k-point, away from Γ, VASP relaxed seven defect structures with PBEsol, and then, with r²SCAN, the best at each charge that the defect held. A relaxation stops, often at its first step in the second functional, once it is predicted to gain under 4 meV more in the first or 8 meV in the second, and that gain is counted. One that runs out of steps may have up to 50 meV left. The size correction (after Kumagai and Oba) uses a static permittivity of 9.6 to 10.8 by axis, from our DFT code's perturbation theory with r²SCAN. That functional gives this crystal a direct gap of only 0.34 eV, so the permittivity is a rough one, from a coarse k-mesh that avoids the points of high symmetry.", "Aligned by the mean electrostatic potential, HSE06's valence-band top lies 0.69 eV below r²SCAN's, and its conduction-band bottom 0.10 eV above r²SCAN's, whose gap is 0.36 eV with the supercell's settings. These values leave out spin–orbit coupling, which hardly changes the ground state's gap. Unless it is said below, a deep level stays put while those edges move, so its depth changes by that edge's shift.", "The level (0/−1) is shallow: no deeper state of its hole was found by a search that began in PBEsol, and a hydrogen-like model with a calculated band mass of 0.65 free-electron masses binds it by roughly 0.082 eV.", "At a charge of −1, its 4 nearest S (at first 2.29 Å away) move about 0.05 Å inwards.", "These energies put the crystal 26 meV per atom above its competing phases of other formulas, which is within the functional's error, so it is taken as level with them, which narrows the chemical potentials' range or fixes them.", "With the Fermi level less than 0.09 eV below the conduction-band bottom its energy is below zero, so it would form until it had pushed the Fermi level back."], "on_the_method": {"known_error": "This sort of defect wasn't checked systematically, but donors' levels deeper than 0.1 eV were 0.4 eV from measured ones on average, and anion vacancies' 0.6 eV; formation energies were 0.5 eV off for Schottky and Frenkel pairs, nearly all in halides, and a like calculation of neutral oxygen vacancies was 0.8 eV off."}}, "run_times": {"this_property": ["Our DFT code, HSE06 single point with band energies (8 atoms, 5×5×5 k-mesh, bands at 1 k-point): 39 s on 16 vCPUs (AMD EPYC).", "Our DFT code, r²SCAN single point with band energies (8 atoms, 147 k-points, bands at 4 k-points): 9 s on 4 vCPUs (AMD EPYC).", "Our DFT code, r²SCAN DFPT permittivity and Born charges with their ground state (8 atoms, 75 k-points): 4.8 min on 4 vCPUs (AMD EPYC).", "Our DFT code, r²SCAN DFPT Γ-point phonons with their ground state (8 atoms, 75 k-points): 15 min on 4 vCPUs (AMD EPYC).", "pydefect, finite-size charge corrections, 6 runs: 2 s each on 4 vCPUs (AMD EPYC), summing to 12 s.", "Its runs, timed or not, include those on the perfect crystal, and any on an element, but not those behind its hull of competing phases."]}}